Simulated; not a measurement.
{"formula": "Ca2P2S6", "space_group": "P2_1/c", "property": "Seebeck coefficient against doping and temperature", "of": {"carriers": "electrons"}, "method": {"name": "Boltzmann equation at a constant relaxation time, on HSE06's bands with spin–orbit coupling, as our own script fitted them to its levels and r²SCAN's", "program": "The DFT code and BoltzTraP2 26.3.1", "known_error": "In our only tests with gaps over 1 eV in r²SCAN, on three oxides and TiCoSb, whose gaps reach 2.2 eV, it fell short of all 14 measured coefficients, typically by a third. Our checks add no k-points between the lines that a note describes, so a value can occasionally be off by several times what they show, above all where many bands cross near an edge, as in a supercell."}, "notes": ["Each mass is that of one parabolic band with as many electrons and the same conductivity or Seebeck coefficient.", "The values without an axis are for grains of all orientations side by side. In so low a symmetry the axes are the conductivity's principal ones, which are found anew at each doping and temperature.", "While one sign of carrier conducts, the coefficient depends on how the relaxation time changes with energy, and not on its length. The second set of values has scattering in proportion to the density of states, which in doped crystals missed measurements by more, nearly always falling short, and sometimes had the wrong sign.", "Doping only moves the Fermi level in the static crystal's bands, which is crude at 10²¹ per cm³. Phonon drag and polarons are left out, and whether the crystal can be so doped or so heated isn't calculated.", "The remaining notes are on the crystal's structure and ground state.", "The gap in r²SCAN is typically 20 to 30% too narrow, by our tests."], "caution": "Some of these results are doubtful; see the notes after them.", "structure": {"cell": {"a": 6.575, "b": 7.316, "c": 11.135, "beta": 124.07}, "sites": [["Ca", "4e", 0.2134, 0.1193, 0.2525], ["P", "4e", 0.1351, 0.6087, 0.0659], ["S", "4e", 0.0797, 0.1937, 0.9324], ["S", "4e", 0.2748, 0.6933, 0.9531], ["S", "4e", 0.3832, 0.0067, 0.7592]], "relaxed_in": "r²SCAN", "starting_structure": "a calculated one from the Materials Project"}, "values": {"net_doping_per_cm3": [1e+18, 1e+19, 1e+20, 1e+21], "seebeck_coefficient_microvolt_per_K": {"300 K": [-632, -434, -246, -103], "600 K": [-735, -537, -340, -156], "900 K": [-780, -581, -383, -190]}, "seebeck_coefficient_with_scattering_by_density_of_states_microvolt_per_K": {"300 K": [-553, -355, -164, -38], "600 K": [-656, -458, -263, -96], "900 K": [-719, -520, -324, -141]}, "seebeck_coefficient_by_axis_microvolt_per_K": {"best conducting": {"300 K": [-611, -414, -227, -104], "600 K": [-726, -528, -333, -152], "900 K": [-772, -574, -376, -182]}, "second": {"300 K": [-658, -461, -268, -90], "600 K": [-730, -532, -334, -141], "900 K": [-769, -571, -373, -179]}, "third": {"300 K": [-654, -457, -266, -119], "600 K": [-761, -563, -366, -181], "900 K": [-806, -608, -410, -216]}}, "conductivity_over_relaxation_time_1e18_per_ohm_m_s": {"300 K": [0.018, 0.17, 1.7, 14], "600 K": [0.014, 0.14, 1.3, 12], "900 K": [0.011, 0.11, 1.1, 9.6]}, "conductivity_over_relaxation_time_by_axis_1e18_per_ohm_m_s": {"best conducting": {"300 K": [0.029, 0.29, 2.7, 21], "600 K": [0.02, 0.2, 1.9, 17], "900 K": [0.015, 0.15, 1.5, 13]}, "second": {"300 K": [0.014, 0.14, 1.5, 14], "600 K": [0.012, 0.12, 1.2, 10], "900 K": [0.0093, 0.093, 0.92, 8.0]}, "third": {"300 K": [0.0092, 0.093, 0.95, 9.2], "600 K": [0.0087, 0.087, 0.87, 8.3], "900 K": [0.0078, 0.078, 0.78, 7.4]}}, "fermi_level_above_the_conduction_band_bottom_eV": {"300 K": [-0.12, -0.06, 0.0, 0.1], "600 K": [-0.31, -0.19, -0.07, 0.07], "900 K": [-0.53, -0.35, -0.17, 0.03]}, "conductivity_mass_in_electron_masses": {"300 K": [1.6, 1.6, 1.6, 1.9], "600 K": [2.1, 2.1, 2.1, 2.4], "900 K": [2.6, 2.6, 2.7, 2.9]}, "seebeck_mass_in_electron_masses": {"300 K": [2.9, 2.9, 3.0, 3.7], "600 K": [3.2, 3.2, 3.3, 3.2], "900 K": [3.1, 3.1, 3.0, 2.9]}, "highest_power_factor_over_relaxation_time_1e10_W_per_m_K2_s": {"300 K": 16, "600 K": 29, "900 K": 34}, "doping_at_that_power_factor_per_cm3": {"300 K": 7e+20, "600 K": 8e+20, "900 K": 1e+21}, "seebeck_coefficient_at_that_power_factor_microvolt_per_K": {"300 K": -121, "600 K": -174, "900 K": -190}, "gap_of_these_bands_eV": 4.22}, "ground_state": {"method": "r²SCAN", "program": "dft", "energy_above_hull_meV_per_atom": 0, "magnetic_order": "none"}, "notes_on_the_results": {"notes": ["The bands are r²SCAN's, corrected by a fit to HSE06's own levels at 36 k-points. Near the edges the fit misses a point that is left out of it by about 5 meV, on average.", "The bands have a gap of 4.22 eV, against a gap of 3.52 eV in r²SCAN with spin–orbit coupling.", "Within 0.3 eV of their bottom, the conduction bands have minima at the zone-boundary point k = (0.5, 0, 0) (one valley), at a point near k = (0.35, 0.38, 0.05) (4 valleys, 0.05 eV higher), at the zone-boundary point k = (0.5, 0, 0) (one valley, 0.11 eV higher), at a point near k = (0.45, 0.42, −0.24) (4 valleys, 0.25 eV higher) and further off at other points. Here k is in the reciprocal axes of the conventional cell. Valleys with a barrier of under 15 meV between them count as one. Where two bands cross, the interpolation can make the crossing look like a valley.", "The sums count the calculated bands' states within 1.2 eV of the band edges, with BoltzTraP2's limit on the Fermi function's argument (fd._FD_XMAX) set to 60. For the second set, our script finds the mean squared velocity at each energy in bins of 0.005 meV, on up to eight randomly shifted k-meshes.", "BoltzTraP2 interpolated the bands from 782 k-points that symmetry leaves distinct, and misses further points near the edges by about 2 meV. The crystal's lattice planes lie up to 9.2 Å apart, so each k-point near a band edge was put on a line of 12 across the zone, at right angles to those planes. As a check, the sums were repeated with lines of half as many, and with a Fourier series that is smoother from one line to the next, each time with other random shifts. That changes the given tables of Seebeck coefficients and conductivities by 4% or less, with a coefficient's size taken as at least 86 μV/K and at most 500.", "The highest power factor is sought among the dopings of 10¹⁷ to 10²¹ per cm³ that give the coefficient the carriers' own sign, and leave the Fermi level within 0.5 eV of the gap. At 900 K it is still rising at one of those limits."]}, "run_times": {"this_property": ["r²SCAN+SOC single point with band energies, 13 runs (20 atoms, 24 k-points): from 18 s (bands at 6 k-points) to 8.7 min (bands at 89 k-points) on 16 vCPUs, summing to 33 min.", "Gaussian-process model of a hybrid's correction to the bands, 3 runs: 2 to 3 s each on 4 vCPUs (AMD EPYC), summing to 7 s.", "HSE06+SOC single point with band energies, 2 runs (20 atoms, 12 k-points, light settings): 2.3 min (bands at 12 k-points) and 2.9 min (bands at 18 k-points) on 32 vCPUs (AMD EPYC).", "BoltzTraP2, band interpolation and Boltzmann transport, 3 runs (20 atoms, 22 bands): from 17 s (509 irreducible k-points) to 21 s (782 irreducible k-points) on 4 vCPUs (Intel Xeon), summing to 58 s.", "BoltzTraP2, band interpolation and search for valleys (20 atoms, 22 bands, 256 irreducible k-points): 3 s on 4 vCPUs (Intel Xeon).", "Together these used 12 vCPU-hours."]}}